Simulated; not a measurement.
{"material": "amorphous In₃₆Al₂₆Ga₂₄Sn₁₄ oxide", "nominal_atomic_percent": {"Al": 10.12, "Ga": 9.34, "In": 14.01, "O": 61.09, "Sn": 5.45}, "how_its_cells_were_made": "The learned potential PET-MAD-S 1.6 cooled 6 melts of about 102 atoms (starting temperature 3300 to 3500 K) at 72 to 78 K/ps, with its pressure corrected to DFT's, to 45% of their starting temperature, and then to 300 K in a few ps. VASP, in r²SCAN+rVV10 without spin, then relaxed each glass's atoms and volume at 0 K. Springs kept the hot anions from pairing. So fast a quench leaves more disorder than a real glass has, and the composition may really crystallise or unmix.", "cell": "Number 1 of 6. One cell's values scatter about the glass's.", "atoms_in_the_cell": {"Al": 10, "Ga": 10, "In": 14, "O": 61, "Sn": 5}, "structure": {"method": "A learned potential's quench, last relaxed in r²SCAN+rVV10 by our DFT code.", "cubic_cell_side_angstrom": 10.737, "positions_angstrom": {"Al": [[6.51, 4.76, 7.9], [5.39, 6.11, 4.05], [7.92, 6.34, 6.08], [5.15, 8.06, 1.62], [9.97, 8.03, 5.15], [0.3, 10.59, 3.86], [10.44, 2.85, 2.41], [6.54, 7.25, 9.22], [7.2, 1.54, 9.3], [1.47, 10.62, 9.92]], "Ga": [[7.75, 4.49, 0.02], [8.96, 7.01, 1.8], [2.92, 7.59, 10.32], [7.82, 4.54, 3.33], [9.83, 1.23, 10.44], [5.51, 10.35, 8.26], [2.38, 6.76, 5.17], [6.95, 1.39, 4.65], [4.93, 3.01, 3.27], [4.52, 10.28, 5.49]], "In": [[7.23, 9.36, 0.21], [7.27, 9.15, 3.66], [4.37, 7.18, 7.22], [7.25, 1.6, 1.58], [3.55, 10.43, 2.11], [4.63, 2.59, 7.0], [1.43, 2.27, 8.13], [1.59, 9.36, 6.74], [3.53, 4.67, 9.31], [0.16, 5.32, 3.95], [2.82, 4.74, 2.05], [1.18, 7.88, 2.18], [8.43, 10.08, 6.49], [10.17, 8.42, 9.24]], "O": [[7.97, 4.67, 6.85], [4.94, 1.67, 1.84], [8.08, 8.06, 5.45], [6.89, 3.01, 3.14], [4.08, 6.64, 9.27], [8.1, 8.14, 9.47], [7.6, 0.46, 3.22], [10.15, 8.97, 7.09], [3.58, 8.84, 6.08], [10.46, 10.19, 10.32], [8.97, 1.89, 8.88], [10.46, 7.1, 0.73], [3.63, 0.35, 4.08], [5.69, 7.62, 3.23], [9.8, 6.3, 5.94], [7.06, 5.66, 4.57], [6.85, 2.88, 10.68], [9.63, 9.72, 4.45], [5.39, 2.34, 5.02], [1.34, 9.87, 2.58], [6.79, 5.44, 9.52], [8.42, 1.48, 5.81], [4.49, 0.5, 7.05], [6.03, 7.58, 0.21], [3.02, 3.04, 3.36], [10.53, 6.41, 8.83], [9.5, 3.83, 3.64], [0.67, 4.25, 1.82], [2.94, 0.32, 0.24], [2.14, 6.02, 0.33], [10.62, 3.46, 7.05], [1.48, 4.45, 8.86], [1.18, 0.21, 5.36], [2.11, 6.95, 7.14], [1.05, 8.11, 4.98], [5.56, 9.77, 1.73], [0.54, 1.64, 3.39], [6.57, 6.61, 7.35], [4.2, 6.35, 5.28], [1.71, 8.76, 9.73], [7.93, 0.48, 10.67], [2.6, 2.62, 6.36], [4.84, 4.89, 2.92], [7.96, 5.44, 1.69], [4.77, 4.64, 7.55], [5.55, 0.77, 9.74], [3.38, 8.18, 1.35], [9.4, 2.04, 1.33], [6.7, 2.83, 7.98], [1.66, 0.14, 8.16], [0.87, 1.71, 10.09], [9.96, 7.09, 3.39], [3.78, 3.79, 0.45], [3.54, 2.53, 8.89], [5.43, 8.6, 8.51], [6.37, 10.26, 5.27], [8.21, 8.63, 1.89], [7.28, 0.07, 8.05], [2.05, 6.32, 3.24], [1.49, 5.06, 5.46], [9.47, 4.25, 10.27]], "Sn": [[0.58, 5.48, 7.23], [8.74, 2.88, 7.18], [2.21, 1.78, 4.65], [4.18, 1.9, 10.69], [0.33, 5.3, 10.5]]}}, "density": {"method": "The volume that VASP's r²SCAN+rVV10 gave after the learned potential's quench.", "known_error": "It was 4% from the measured density (root mean square) in 45 oxide glasses and dense films.", "g_per_cm3": 5.56}, "thermal_conductivity": {"method": "Calculated by the harmonic theory of Allen and Feldman, in r²SCAN+rVV10 without spin, by our plane-wave PAW DFT code. That relaxed the cell's atoms again at its volume, to 0.003 eV/Å, and found its force constants by perturbation theory, at 500 eV and Γ. They were interpolated to 4×4×4 wavevectors, with the long-ranged forces of the Born charges. A mode's diffusivity sums its couplings to the others by the heat flux, and we gave that sum's delta function a Gaussian's standard deviation of 1.2 meV, which is four spacings of the lower half of the modes. The modes have Bose–Einstein statistics, and the structure is frozen at every temperature. Anharmonicity, the long free paths of sound waves, any electrons' heat and a film's interfaces are left out.", "known_error": "It usually reads low, and it failed its check on films. For about 55 bulk oxide glasses at room temperature, it gave a median 0.8 of the measured value, and 0.65 to 1.1 for eight in ten. About a quarter of those were measured as diffusivities, which we multiplied by our own heat capacities. For 19 oxide and nitride films the median was 0.8 too, but that range was 0.5 to 1.6, and it predicted the changes between one laboratory's films no better than assuming none. In–Zn and In–Ga–Zn oxides read 0.45 to 0.75, and no oxide of Hf or Zr could be checked. Other temperatures are nearly unchecked, and the cold values can be much lower still, as Si₃N₄'s was at 100 K.", "at_300_k_w_per_m_k": 0.805, "along_x_y_and_z_at_300_k_w_per_m_k": [0.729, 0.856, 0.829], "by_temperature_w_per_m_k": {"100 K": 0.424, "150 K": 0.571, "200 K": 0.676, "250 K": 0.751, "300 K": 0.805, "400 K": 0.871, "500 K": 0.908, "600 K": 0.931}}, "dielectric_response": {"method": "Perturbation theory in r²SCAN+rVV10 by our DFT code, on a shifted 2×2×2 mesh, with the ions' part from the harmonic modes at Γ. One soft mode can dominate that part in a cell.", "known_error": "These weren't themselves checked against measurements. In 356 oxide cells both constants were a median 2% above those of a method in VASP, whose static constant erred by about 25% against measured oxides. That one was 1.6 to 1.8 times too high for five of nine films with much La or Zr, and only 0.4 to 0.6 of the four highest measured constants, those of Nb₂O₅, SrTa₂O₆, LaLuO₃ and a bismuth borate.", "electronic_dielectric_constant": 3.73, "static_dielectric_constant": 16.4, "mean_born_charges_e": {"Al": 2.84, "Ga": 2.89, "In": 3.27, "O": -2.01, "Sn": 3.89}}, "run_times": ["r²SCAN+rVV10 relaxation, perturbation theory with a field and Allen–Feldman sums in our DFT code (100 atoms): 518 s on 16 vCPUs (AMD EPYC)."]}